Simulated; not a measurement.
{"material": "amorphous SiO₂/largely crystalline HfO₂ with an oxide layer of Pb", "family": "dipole layers between amorphous silica and largely crystalline hafnia", "design": {"dopant": "Pb", "codopant": null, "share": 50}, "added_cations_1e14_per_cm2": {"Pb": 7.26}, "method": "Learned potentials made this structure. NEP89 quenched the two films, and PET-MAD relaxed them, and then, with every mass set to 25 u, melted the middle of the stack at 5000 K, held it at 3200 K for 4.5 ps, cooled it to 1400 K in 9 ps and then to 100 K, and relaxed it. r²SCAN at 500 eV (PAW, Γ point, dipole correction) then relaxed it for up to 12 steps, towards 0.12 eV/Å. Atoms tagged 0 stayed where the potentials put them, and those tagged 2 moved as one body. The undoped stacks' and crystalline oxides' values were calculated beforehand in the DFT code, with the same PAW files. A threshold shift is the vacuum step of a blank, which is the same stack with a layer of HfO₂, less this stack's.", "check_against_measurements": "This method missed its check: for six elements, differences between mean shifts were 0.32 V off, where 0.25 was allowed and predicting no change gives 0.44. That supports a large change's direction, and not its size. The other quantities are unchecked. No measured shift was compared for Pb.", "limits": "There is no silicon channel, gate metal or fixed charge, and the layer was put at the interface by hand. The potentials have no explicit long-range electrostatics. PET-MAD's energies favour large dipoles more than r²SCAN's do, so it probably exaggerates differences between layers. The slab's free faces can set its gap. The melt's height is fixed by an assumed volume for each oxide, which the added thickness mostly repeats.", "note": "This is one small glass. Its step scatters from glass to glass by 0.6 to 1.2 V, depending on the layer, so only the mean of many is a prediction. A state's shares are as the DFT code divides it among the atoms, and another division would give other shares.", "zero_of_the_shifts": "The blank only adds HfO₂ to HfO₂, which should shift nothing, yet its vacuum step lies 0.26 ± 0.05 V from that of the stack with no layer, for an unknown cause. So the zero of these shifts is unsure by about that much, and those from the blank were mostly more negative than the measured ones.", "threshold_shift_of_all_cells_V": {"mean": -0.876, "standard_error": 0.071, "cells": 128, "mean_from_the_stack_with_no_layer": -0.611}, "r2SCAN": {"vacuum_step_hafnia_less_silica_eV": 0.508, "slab_gap_eV": 2.106, "highest_filled_state_shares": {"Si": 0.01, "O": 0.78, "Hf": 0.04, "Pb": 0.17}, "lowest_empty_state_shares": {"Si": 0.02, "O": 0.33, "Hf": 0.0, "Pb": 0.65}, "threshold_shift_V": -2.813, "largest_force_left_eV_per_angstrom": 0.068, "dopants": {"Pb": {"effective_coordination_number": 3.0, "oxygen_bond_angstrom": 2.304, "share_of_its_oxygens_on_Si": 0.62, "share_of_its_oxygens_on_Hf": 0.52}}, "Si_O_Si_bridges": 39, "oxygens_on_one_Si": 19, "O_O_bonds": 0}, "structure_from_the_learned_potentials": {"cell_angstrom": [10.5, 10.5, 29.0], "elements": "Si O Si Si Si O O Si O O Si O O O O O Si O Si O O O O Si O Si Si O O O O Si O O O Si Si Si O O O Si Si Si Si O Si O O O O O O Si O O Si O O O O O O O O O Si O O Si O O Hf Hf O O O O Hf O Hf O O O O O O O Hf O O O O Hf Hf O O O Hf Hf O O Hf Hf O O O Hf O O O O O O O Hf Hf O Hf O O O O O O O O Hf O Hf O Hf Hf O O Hf O Hf O Hf O Hf Hf O Pb Pb O Pb Pb O O Pb O O Pb O Pb O O Pb", "tags": "0001010000011000011101010110001101000011101101101010110000110100111010112122212111221112112122221221222122112211222122111122111212112112212211111111111111111111", "positions_angstrom": [[4.517, 4.554, 6.095], [3.075, 4.313, 6.788], [4.161, 9.939, 6.112], [9.103, 10.366, 12.406], [8.043, 7.101, 6.178], [4.156, 0.884, 10.166], [4.951, 3.144, 5.438], [3.866, 0.668, 8.593], [1.1, 3.578, 8.455], [8.564, 9.489, 8.544], [5.426, 1.963, 6.455], [5.124, 2.27, 12.088], [2.638, 1.258, 12.312], [9.339, 2.092, 8.183], [1.422, 2.11, 6.348], [8.844, 5.83, 5.581], [1.598, 0.598, 6.928], [6.764, 0.406, 15.308], [7.03, 9.657, 18.382], [8.772, 9.246, 11.218], [9.036, 8.365, 6.24], [3.505, 5.857, 10.92], [6.899, 2.22, 7.021], [5.414, 0.323, 16.26], [2.257, 0.732, 8.407], [5.05, 6.391, 11.046], [9.398, 8.625, 9.824], [7.51, 6.721, 7.675], [4.508, 1.939, 7.809], [8.569, 0.456, 6.286], [2.312, 9.168, 12.212], [9.922, 5.61, 10.819], [5.689, 4.797, 7.202], [2.084, 4.579, 12.913], [2.621, 10.382, 5.893], [6.006, 6.187, 7.974], [9.541, 4.578, 6.297], [8.461, 1.982, 6.802], [4.143, 4.546, 14.493], [5.778, 6.017, 9.596], [9.334, 6.936, 9.972], [9.264, 9.726, 7.076], [2.379, 4.762, 11.345], [2.436, 4.368, 14.511], [1.624, 3.633, 6.902], [4.528, 1.603, 15.772], [1.672, 0.05, 12.836], [5.227, 0.574, 5.64], [5.618, 5.615, 12.412], [0.638, 4.596, 6.038], [1.076, 5.528, 10.681], [5.017, 7.252, 7.253], [0.43, 8.988, 9.687], [5.007, 5.891, 14.005], [9.304, 4.631, 7.93], [4.519, 5.859, 5.104], [5.155, 7.275, 5.627], [0.322, 10.137, 7.121], [8.075, 1.106, 12.224], [3.976, 7.104, 13.932], [6.736, 7.377, 5.243], [4.399, 9.566, 16.426], [4.384, 8.617, 5.206], [4.37, 9.854, 7.752], [0.167, 0.324, 12.29], [9.582, 4.009, 10.286], [3.692, 1.983, 11.364], [8.979, 3.137, 5.78], [2.068, 2.898, 15.059], [10.008, 3.449, 8.815], [6.075, 0.472, 17.781], [9.425, 5.721, 12.318], [3.78, 2.867, 22.376], [2.062, 6.5, 19.784], [9.023, 1.456, 21.89], [3.782, 1.495, 23.85], [2.033, 3.985, 22.074], [9.189, 7.362, 18.059], [0.281, 2.87, 22.371], [7.473, 5.265, 20.017], [5.442, 1.473, 19.74], [3.751, 7.908, 20.157], [5.529, 1.456, 21.89], [3.778, 6.754, 23.821], [8.91, 9.672, 13.863], [0.378, 5.381, 19.386], [7.23, 2.562, 20.269], [2.035, 9.241, 22.062], [5.664, 6.821, 19.69], [8.845, 2.623, 18.329], [7.281, 4.315, 23.894], [0.279, 2.502, 20.274], [3.777, 4.312, 23.896], [0.284, 8.125, 22.342], [5.529, 5.463, 23.46], [9.029, 3.982, 22.079], [1.888, 10.262, 17.625], [3.786, 9.551, 23.88], [9.033, 0.2, 23.468], [0.188, 8.982, 18.31], [5.528, 3.983, 22.084], [0.283, 4.315, 23.889], [7.283, 8.121, 22.346], [8.814, 10.164, 15.862], [0.28, 6.755, 23.814], [5.526, 6.71, 21.868], [3.726, 5.495, 19.388], [9.12, 6.473, 19.823], [5.538, 9.239, 22.065], [2.033, 6.714, 21.864], [0.286, 0.073, 19.625], [3.762, 0.188, 19.467], [7.278, 1.497, 23.851], [0.285, 9.552, 23.88], [0.282, 1.496, 23.841], [9.026, 1.234, 19.748], [3.785, 8.122, 22.344], [7.278, 6.755, 23.823], [7.277, 3.939, 18.589], [0.232, 7.884, 20.199], [8.727, 10.209, 18.14], [7.337, 8.793, 16.857], [9.025, 6.711, 21.865], [7.287, 9.552, 23.885], [5.654, 8.631, 18.676], [2.002, 2.362, 17.882], [1.976, 7.784, 18.2], [2.032, 5.463, 23.453], [7.112, 0.025, 19.862], [7.278, 2.868, 22.377], [3.71, 2.553, 20.275], [7.653, 6.711, 16.592], [9.03, 5.462, 23.455], [7.413, 7.779, 20.24], [10.337, 8.957, 16.297], [5.536, 0.2, 23.469], [2.036, 1.458, 21.889], [1.615, 1.178, 16.077], [9.033, 9.24, 22.063], [2.036, 0.201, 23.466], [5.549, 2.982, 18.324], [1.944, 1.425, 19.671], [3.601, 9.13, 18.27], [6.135, 5.947, 17.916], [7.912, 7.137, 13.128], [5.996, 2.557, 14.402], [10.145, 1.183, 16.007], [2.412, 8.284, 10.11], [3.746, 4.091, 17.604], [6.322, 6.118, 14.928], [8.958, 6.836, 15.071], [4.49, 9.059, 13.185], [1.818, 10.497, 14.434], [5.05, 7.971, 11.258], [0.66, 7.376, 14.699], [1.698, 5.461, 15.428], [0.014, 4.017, 17.409], [8.365, 4.897, 17.16], [2.95, 3.323, 10.778], [6.987, 2.135, 10.726]]}, "structure_after_r2SCAN": {"cell_angstrom": [10.5, 10.5, 29.0], "elements": "Si O Si Si Si O O Si O O Si O O O O O Si O Si O O O O Si O Si Si O O O O Si O O O Si Si Si O O O Si Si Si Si O Si O O O O O O Si O O Si O O O O O O O O O Si O O Si O O Hf Hf O O O O Hf O Hf O O O O O O O Hf O O O O Hf Hf O O O Hf Hf O O Hf Hf O O O Hf O O O O O O O Hf Hf O Hf O O O O O O O O Hf O Hf O Hf Hf O O Hf O Hf O Hf O Hf Hf O Pb Pb O Pb Pb O O Pb O O Pb O Pb O O Pb", "tags": "0001010000011000011101010110001101000011101101101010110000110100111010112122212111221112112122221221222122112211222122111122111212112112212211111111111111111111", "positions_angstrom": [[4.517, 4.554, 6.095], [3.075, 4.313, 6.788], [4.161, 9.939, 6.112], [9.096, 10.283, 12.254], [8.043, 7.101, 6.178], [4.225, 0.878, 10.136], [4.951, 3.144, 5.438], [3.866, 0.668, 8.593], [1.1, 3.578, 8.455], [8.564, 9.489, 8.544], [5.426, 1.963, 6.455], [5.093, 2.251, 12.074], [2.509, 1.325, 12.07], [9.339, 2.092, 8.183], [1.422, 2.11, 6.348], [8.844, 5.83, 5.581], [1.598, 0.598, 6.928], [6.818, 0.318, 15.05], [7.084, 9.427, 18.108], [8.775, 9.136, 11.112], [9.036, 8.365, 6.24], [3.484, 5.924, 10.753], [6.899, 2.22, 7.021], [5.464, 0.101, 15.967], [2.257, 0.732, 8.407], [5.036, 6.42, 10.96], [9.41, 8.54, 9.736], [7.51, 6.721, 7.675], [4.508, 1.939, 7.809], [8.569, 0.456, 6.286], [2.357, 9.195, 11.866], [9.967, 5.602, 10.73], [5.689, 4.797, 7.202], [2.09, 4.541, 12.696], [2.621, 10.382, 5.893], [6.006, 6.187, 7.974], [9.541, 4.578, 6.297], [8.461, 1.982, 6.802], [4.121, 4.504, 14.304], [5.812, 5.984, 9.564], [9.315, 6.862, 9.849], [9.264, 9.726, 7.076], [2.412, 4.768, 11.149], [2.428, 4.281, 14.291], [1.624, 3.633, 6.902], [4.485, 1.332, 15.499], [1.676, 0.009, 12.565], [5.227, 0.574, 5.64], [5.567, 5.574, 12.269], [0.638, 4.596, 6.038], [1.098, 5.497, 10.473], [5.017, 7.252, 7.253], [0.44, 8.862, 9.544], [4.968, 5.861, 13.848], [9.304, 4.631, 7.93], [4.519, 5.859, 5.104], [5.155, 7.275, 5.627], [0.322, 10.137, 7.121], [8.063, 1.015, 12.069], [3.926, 7.065, 13.758], [6.736, 7.377, 5.243], [4.504, 9.298, 16.05], [4.384, 8.617, 5.206], [4.37, 9.854, 7.752], [0.142, 0.262, 12.105], [9.574, 3.986, 10.281], [3.697, 2.011, 11.278], [8.979, 3.137, 5.78], [2.124, 2.779, 14.76], [10.008, 3.449, 8.815], [6.096, 0.238, 17.49], [9.575, 5.804, 12.243], [3.851, 2.654, 22.004], [2.122, 6.29, 19.434], [9.094, 1.243, 21.519], [3.853, 1.282, 23.479], [2.104, 3.772, 21.702], [9.258, 7.212, 17.73], [0.352, 2.657, 22.0], [7.551, 5.055, 19.688], [5.507, 1.262, 19.384], [3.796, 7.71, 19.787], [5.6, 1.243, 21.518], [3.849, 6.542, 23.45], [8.912, 9.526, 13.664], [0.456, 5.18, 19.005], [7.29, 2.359, 19.895], [2.106, 9.028, 21.69], [5.707, 6.606, 19.352], [8.882, 2.399, 17.946], [7.352, 4.102, 23.523], [0.342, 2.292, 19.888], [3.848, 4.1, 23.525], [0.354, 7.912, 21.971], [5.6, 5.25, 23.088], [9.1, 3.769, 21.708], [1.995, 10.062, 17.27], [3.857, 9.338, 23.509], [9.104, -0.013, 23.096], [0.284, 8.766, 17.979], [5.599, 3.77, 21.713], [0.354, 4.102, 23.517], [7.354, 7.908, 21.975], [8.89, 10.069, 15.653], [0.351, 6.542, 23.442], [5.597, 6.497, 21.496], [3.81, 5.284, 19.12], [9.192, 6.254, 19.464], [5.609, 9.026, 21.694], [2.104, 6.502, 21.492], [0.373, -0.137, 19.26], [3.825, -0.03, 19.128], [7.349, 1.284, 23.48], [0.356, 9.339, 23.509], [0.353, 1.283, 23.47], [9.103, 1.042, 19.394], [3.856, 7.909, 21.972], [7.349, 6.542, 23.451], [7.348, 3.735, 18.259], [0.316, 7.664, 19.839], [8.786, 10.032, 17.842], [7.395, 8.638, 16.562], [9.096, 6.498, 21.493], [7.358, 9.339, 23.514], [5.699, 8.41, 18.345], [2.107, 2.173, 17.559], [2.047, 7.575, 17.838], [2.103, 5.25, 23.081], [7.164, -0.187, 19.556], [7.349, 2.656, 22.006], [3.789, 2.357, 19.886], [7.707, 6.56, 16.347], [9.101, 5.25, 23.083], [7.492, 7.592, 19.832], [10.386, 8.808, 15.973], [5.606, -0.012, 23.098], [2.107, 1.245, 21.517], [1.744, 1.03, 15.8], [9.104, 9.027, 21.691], [2.107, -0.012, 23.095], [5.637, 2.764, 17.914], [2.023, 1.215, 19.333], [3.668, 8.914, 17.93], [6.177, 5.716, 17.6], [7.898, 7.121, 12.946], [5.962, 2.509, 14.35], [10.274, 1.037, 15.726], [2.479, 8.236, 9.858], [3.82, 3.911, 17.342], [6.297, 6.078, 14.733], [8.962, 6.702, 14.805], [4.42, 9.064, 13.11], [1.94, 10.345, 14.136], [5.043, 7.995, 11.13], [0.646, 7.232, 14.362], [1.636, 5.343, 15.192], [0.081, 3.807, 17.043], [8.466, 4.76, 16.892], [3.079, 3.365, 10.586], [6.93, 2.109, 10.678]]}, "run_times": ["melt and quench of 2 cells with the learned potential PET-MAD, 64 runs (160 atoms): 1,930 to 5,071 s each on 4 vCPUs (AMD EPYC, Intel Xeon).", "r²SCAN relaxation, 128 runs (160 atoms): 90 to 915 s each on 16 vCPUs (AMD EPYC, Intel Xeon).", "HSE06 single point, 4 runs (160 atoms): 415 to 471 s each on 16 vCPUs (AMD EPYC)."]}